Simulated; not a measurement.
{"formula": "Cu2HgSiSe4", "space_group": "I-42m", "property": "Seebeck coefficient against doping and temperature", "of": {"carriers": "holes"}, "method": {"name": "Boltzmann equation at a constant relaxation time, on r²SCAN's bands with spin–orbit coupling", "program": "The DFT code and BoltzTraP2 26.3.1", "known_error": "In our tests on 18 doped crystals with gaps under 1 eV in r²SCAN, it missed 76 measured coefficients by 24 μV/K in the median, and nine in ten by under 100."}, "notes": ["BoltzTraP2 interpolated the bands from 183 k-points that symmetry leaves distinct, and misses further points near the edges by about 2 meV.", "The undoped values hang on the gap, and the coefficient above all on the assumption that electrons and holes have the same relaxation time. At 300 K they hold only for a perfect crystal, since a real one's defects can outnumber so few carriers.", "Each mass is that of one parabolic band with as many holes and the same conductivity or Seebeck coefficient. Those are of the holes alone, and count the undoped crystal's own among them.", "The values without an axis are for grains of all orientations side by side.", "While one sign of carrier conducts, the coefficient depends on how the relaxation time changes with energy, and not on its length. The second set of values has scattering in proportion to the density of states, which in doped crystals missed measurements by more, nearly always falling short, and sometimes had the wrong sign.", "Doping only moves the Fermi level in the static crystal's bands, which is crude at 10²¹ per cm³. Phonon drag and polarons are left out, and whether the crystal can be so doped or so heated isn't calculated.", "The remaining notes are on the crystal's structure and ground state.", "r²SCAN puts Cu's and Ag's filled d levels too high, so such a compound's gap is typically 0.6 to 1.1 eV too narrow, and can close."], "caution": "Some of these results are doubtful; see the notes after them.", "structure": {"cell": {"a": 5.754, "c": 10.88}, "sites": [["Cu", "4d", 0, 0.5, 0.25], ["Hg", "2a", 0, 0, 0], ["Si", "2b", 0, 0, 0.5], ["Se", "8i", 0.2211, 0.2211, 0.3674]], "relaxed_in": "r²SCAN", "starting_structure": "a calculated one from the Alexandria database"}, "values": {"net_doping_per_cm3": [1e+18, 1e+19, 1e+20, 1e+21], "seebeck_coefficient_microvolt_per_K": {"300 K": [479, 352, 184, 74], "600 K": [-96, 275, 292, 138], "900 K": [-101, -16, 310, 181]}, "seebeck_coefficient_with_scattering_by_density_of_states_microvolt_per_K": {"300 K": [-347, 190, 97, 29], "600 K": [-146, -232, -17, 54], "900 K": [-87, -113, -194, 34]}, "seebeck_coefficient_by_axis_microvolt_per_K": {"a": {"300 K": [480, 354, 185, 78], "600 K": [-101, 276, 297, 146], "900 K": [-114, -27, 316, 188]}, "c": {"300 K": [476, 348, 182, 67], "600 K": [-85, 273, 281, 122], "900 K": [-69, 10, 298, 164]}}, "conductivity_over_relaxation_time_1e18_per_ohm_m_s": {"300 K": [0.036, 0.33, 3.2, 29], "600 K": [0.44, 0.41, 3.0, 26], "900 K": [1.6, 1.3, 2.8, 23]}, "conductivity_over_relaxation_time_by_axis_1e18_per_ohm_m_s": {"a": {"300 K": [0.035, 0.33, 3.2, 29], "600 K": [0.44, 0.42, 3.0, 27], "900 K": [1.7, 1.4, 2.9, 24]}, "c": {"300 K": [0.038, 0.35, 3.3, 29], "600 K": [0.42, 0.41, 2.9, 25], "900 K": [1.4, 1.2, 2.6, 20]}}, "undoped_seebeck_coefficient_microvolt_per_K": {"300 K": -263, "600 K": -129, "900 K": -108}, "undoped_seebeck_coefficient_with_scattering_by_density_of_states_microvolt_per_K": {"300 K": -284, "600 K": -130, "900 K": -84}, "undoped_seebeck_coefficient_by_axis_microvolt_per_K": {"a": {"300 K": -266, "600 K": -135, "900 K": -121}, "c": {"300 K": -257, "600 K": -118, "900 K": -75}}, "undoped_conductivity_over_relaxation_time_1e18_per_ohm_m_s": {"300 K": 0.029, "600 K": 0.51, "900 K": 1.7}, "undoped_conductivity_over_relaxation_time_by_axis_1e18_per_ohm_m_s": {"a": {"300 K": 0.029, "600 K": 0.51, "900 K": 1.8}, "c": {"300 K": 0.03, "600 K": 0.49, "900 K": 1.4}}, "undoped_carriers_of_each_sign_per_cm3": {"300 K": 7.2e+16, "600 K": 1.8e+18, "900 K": 8.5e+18}, "fermi_level_below_the_valence_band_top_eV": {"300 K": [-0.08, -0.02, 0.05, 0.19], "600 K": [-0.2, -0.13, 0.0, 0.16], "900 K": [-0.28, -0.24, -0.09, 0.12]}, "conductivity_mass_in_electron_masses": {"300 K": [0.84, 0.84, 0.88, 0.97], "600 K": [0.94, 0.94, 0.96, 1.1], "900 K": [1.1, 1.1, 1.1, 1.2]}, "seebeck_mass_in_electron_masses": {"300 K": [1.5, 1.5, 1.8, 2.6], "600 K": [2.2, 2.2, 2.3, 2.7], "900 K": [2.5, 2.5, 2.5, 2.7]}, "highest_power_factor_over_relaxation_time_1e10_W_per_m_K2_s": {"300 K": 16, "600 K": 51, "900 K": 76}, "doping_at_that_power_factor_per_cm3": {"300 K": 8e+20, "600 K": 1e+21, "900 K": 1e+21}, "seebeck_coefficient_at_that_power_factor_microvolt_per_K": {"300 K": 84, "600 K": 138, "900 K": 181}, "with_a_coefficient_of_at_least_100_microvolt_per_K": {"highest_power_factor_over_relaxation_time_1e10_W_per_m_K2_s": {"300 K": 16}, "doping_at_that_power_factor_per_cm3": {"300 K": 5e+20}, "seebeck_coefficient_at_that_power_factor_microvolt_per_K": {"300 K": 100}}, "gap_of_these_bands_eV": 0.2}, "ground_state": {"method": "r²SCAN", "program": "dft", "energy_above_hull_meV_per_atom": 0, "magnetic_order": "none"}, "notes_on_the_results": {"notes": ["The undoped crystal's own electrons and holes change the coefficient by 10 μV/K or more up to 10¹⁸ per cm³ at 300 K, up to 10¹⁹ at 600 K and up to 10²⁰ at 900 K, and the second set's often at heavier doping and lower temperature too. Those values, of which some even have their sign reversed, hang on the gap, and on giving electrons and holes the same relaxation time. r²SCAN usually makes a gap too narrow. HSE06 gives these bands a gap of 0.88 eV.", "The bands have a gap of 0.20 eV, against a gap of 0.23 eV without spin–orbit coupling.", "Within 0.3 eV of their top, the valence bands have maxima at Γ (one valley), at Γ (one valley, 0.02 eV lower), at Γ (one valley, 0.12 eV lower) and at the zone-boundary point k = (0.5, 0.5, 0) (2 valleys, 0.24 eV lower). Here k is in the reciprocal axes of the conventional cell. Valleys with a barrier of under 15 meV between them count as one.", "The highest power factor is sought among the dopings of 10¹⁷ to 10²¹ per cm³ that give the coefficient the carriers' own sign, and leave the Fermi level within 0.5 eV of the gap. At 600 and 900 K it is still rising at one of those limits. At 300 K its coefficient is under 100 μV/K in size, so the carriers' own conduction of heat would leave a poor thermoelectric."]}, "run_times": {"this_property": ["r²SCAN+SOC single point with band energies, 4 runs (8 atoms, 5×5×5 k-mesh): from 12 s (bands at 16 k-points) to 36 s (bands at 95 k-points) on 16 vCPUs (AMD EPYC), summing to 75 s.", "BoltzTraP2, band interpolation and Boltzmann transport (8 atoms, 12 bands, 183 irreducible k-points): 12 s on 4 vCPUs (AMD EPYC).", "BoltzTraP2, band interpolation and search for valleys (8 atoms, 12 bands, 183 irreducible k-points): 10 s on 4 vCPUs (AMD EPYC).", "Together these used 21 vCPU-minutes."]}}